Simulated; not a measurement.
{"material": "amorphous Al₁O₁.₂₉N₀.₁₄ on Si", "family": "amorphous insulators on silicon, germanium and other cubic channels", "design": {"channel": "Si", "host": "Al", "guest": null, "share": 0.2, "nitrogen": 0.1}, "what": "one periodic stack of amorphous Al₁O₁.₂₉N₀.₁₄ and Si(001), with two interfaces", "formula": "Al58N10O88Si88", "method": "A stack is periodic, with two abrupt interfaces on Si(001), and has no native oxide, interlayer, hydrogen or fixed charge. The insulator has just enough extra anions to take the electrons of the faces' cut bonds. The insulator was melted and quenched between the faces by the learned potential PET-MAD, with every mass set to 25 u, under restraints that keep the channel whole, its back bonds free of anions, the anions apart and the film unpolarised. Then r²SCAN relaxed it for up to about eight steps at one k-point, with the channel's inner planes held, and lined up the two sides by the potentials at their atoms. The insulator's edges are medians over 6 cells of the glass alone, which PET-MAD quenched and r²SCAN relaxed. They are from PBE0 with 1/ε∞ of exact exchange, in one snapshot of PET-MAD's zero-point and 300 K vibrations. The channel's edges are HSE06's at r²SCAN's lattice, with the valence edge raised as spin–orbit coupling raises r²SCAN's. The code is our DFT code, but for the channel's lattice and spin–orbit shift and the glass's ε∞, which are VASP's.", "check_against_measurements": {"summary": "This method failed its check, against internal photoemission from one group on 12 channels and photoemission from seven groups on silicon. Between channels, a change in the insulator's conduction edge over the channel's valence edge was 0.68 eV off (root mean square), where 0.5 was allowed and predicting no change gives 0.70. A change of insulator was 0.69 eV off for electrons, against 0.64, and 0.87 for holes, against 0.92. Without silica, both were about twice as far off as predicting no change. Against internal photoemission, the conduction edges of insulators other than silica lay 0.5 eV too low on silicon, on average, and 0.5 eV too high on germanium. Barriers for holes were 0.7 eV too high on average, and Al₂O₃'s and HfO₂'s on silicon 0.9 to 2.3 eV too high. Nine of the alloy channels weren't compared, SiGe among them. The channel's gap, which the barrier for electrons subtracts, is unchecked, as are the density, the permittivity and the bonds.", "properties": {}}, "caveats": ["The potential feels no long-range field, and it sets where the ions near the interface end up, and so the interface's dipole. Melting eight pairs again in r²SCAN moved their mean barriers by up to 0.7 eV, and the standard errors leave that out.", "A stack has a gap if r²SCAN gives it over 0.3 eV at its one k-point. The others are averaged in, and the mean is unsound if they are the majority.", "By our own rule, a cell is partly crystallised if its cations' strongest Bragg peak is over half a perfect crystal's. Glassy ones have 0.15 to 0.4 of it, and some lie between.", "The hybrid's gaps of these glasses can miss those of real films by about 2 eV either way. Silica's is 9.9 eV against a measured 8.9 (Afanas'ev and Stesmans, 2000)."], "why_null": "On silicon, melts by this potential put the conduction edges of Al₂O₃, AlN and ZrO₂ 0.9 to 1.7 eV below those from internal photoemission, so such melts' barriers are left null where the cations are mostly Al or mostly Zr.", "against_photoemission": "This very pair wasn't compared. In the check's Al₂O₃ on Si, the insulator's conduction edge over the channel's valence edge is 1.37 eV below the median of 4 series of measurements (whose values span 0.6 eV), and the barrier for holes is 1.87 eV above the median of 6 series of measurements (whose values span 1.0 eV). Nitrogen moves the valence edge, and this design may miss by another amount.", "this_stack": {"electron_barrier_ev": null, "hole_barrier_ev": null, "r2scan_gap_at_one_k_point_ev": 0.664}, "mean_of_all_stacks": {"electron_barrier_ev": null, "hole_barrier_ev": null, "percent_with_a_gap": 60.0}, "partly_crystallised": false, "strongest_bragg_peak_of_the_cations": 0.194, "mean_atom_of_the_channel_faces": {"bonds_to_insulator_anions": 2.0, "bonds_to_insulator_cations": 0.062, "bonds_along_the_face": 0.0, "share_with_under_four_bonds": 0.0}, "largest_force_left_ev_angstrom": 0.1, "quench_ps": 13.8, "structure_from_learned_potential": {"lattice_angstrom": [[10.88, 0.0, 0.0], [0.0, 10.88, 0.0], [0.0, 0.0, 31.141]], "sites_fractional": [["Si", 0.9746, 0.9828, 0.4397], ["Si", 0.2574, 0.2815, 0.4424], ["Si", 0.0286, 0.5107, 0.4437], ["Si", 0.2363, 0.7172, 0.439], ["Si", 0.5322, 0.0266, 0.4341], ["Si", 0.7271, 0.2398, 0.4382], ["Si", 0.4722, 0.4816, 0.4391], ["Si", 0.7747, 0.7697, 0.4365], ["Si", 0.1258, 0.3787, 0.3931], ["Si", 0.3717, 0.1322, 0.3981], ["Si", 0.1275, 0.8748, 0.3989], ["Si", 0.3744, 0.6217, 0.3919], ["Si", 0.6194, 0.3779, 0.3948], ["Si", 0.8736, 0.129, 0.3953], ["Si", 0.6332, 0.8782, 0.3917], ["Si", 0.8826, 0.6198, 0.3974], ["Si", 0.0001, 0.2508, 0.3508], ["Si", 0.2508, 0.0011, 0.353], ["Si", 0.0035, 0.7493, 0.3519], ["Si", 0.2494, 0.4994, 0.3483], ["Si", 0.496, 0.2512, 0.3506], ["Si", 0.7548, 0.0042, 0.3486], ["Si", 0.5017, 0.7518, 0.3502], ["Si", 0.7513, 0.5016, 0.3519], ["Si", 0.125, 0.125, 0.3057], ["Si", 0.375, 0.375, 0.3057], ["Si", 0.125, 0.625, 0.3057], ["Si", 0.375, 0.875, 0.3057], ["Si", 0.625, 0.125, 0.3057], ["Si", 0.875, 0.375, 0.3057], ["Si", 0.625, 0.625, 0.3057], ["Si", 0.875, 0.875, 0.3057], ["Si", 0.0, 0.0, 0.262], ["Si", 0.25, 0.25, 0.262], ["Si", 0.0, 0.5, 0.262], ["Si", 0.25, 0.75, 0.262], ["Si", 0.5, 0.0, 0.262], ["Si", 0.75, 0.25, 0.262], ["Si", 0.5, 0.5, 0.262], ["Si", 0.75, 0.75, 0.262], ["Si", 0.125, 0.375, 0.2184], ["Si", 0.375, 0.125, 0.2184], ["Si", 0.125, 0.875, 0.2184], ["Si", 0.375, 0.625, 0.2184], ["Si", 0.625, 0.375, 0.2184], ["Si", 0.875, 0.125, 0.2184], ["Si", 0.625, 0.875, 0.2184], ["Si", 0.875, 0.625, 0.2184], ["Si", 0.0, 0.25, 0.1747], ["Si", 0.25, 0.0, 0.1747], ["Si", 0.0, 0.75, 0.1747], ["Si", 0.25, 0.5, 0.1747], ["Si", 0.5, 0.25, 0.1747], ["Si", 0.75, 0.0, 0.1747], ["Si", 0.5, 0.75, 0.1747], ["Si", 0.75, 0.5, 0.1747], ["Si", 0.125, 0.125, 0.131], ["Si", 0.375, 0.375, 0.131], ["Si", 0.125, 0.625, 0.131], ["Si", 0.375, 0.875, 0.131], ["Si", 0.625, 0.125, 0.131], ["Si", 0.875, 0.375, 0.131], ["Si", 0.625, 0.625, 0.131], ["Si", 0.875, 0.875, 0.131], ["Si", 0.9976, 0.0031, 0.0884], ["Si", 0.2542, 0.2474, 0.0902], ["Si", 0.9954, 0.5027, 0.0861], ["Si", 0.2512, 0.7441, 0.0884], ["Si", 0.5045, 0.0017, 0.0865], ["Si", 0.7516, 0.2518, 0.0845], ["Si", 0.5033, 0.5038, 0.0837], ["Si", 0.7405, 0.7584, 0.0866], ["Si", 0.1287, 0.3681, 0.0482], ["Si", 0.3839, 0.1338, 0.0452], ["Si", 0.1232, 0.871, 0.049], ["Si", 0.3717, 0.6321, 0.0394], ["Si", 0.6361, 0.3829, 0.0382], ["Si", 0.8865, 0.1309, 0.0414], ["Si", 0.6219, 0.8828, 0.0376], ["Si", 0.8627, 0.6333, 0.0439], ["Si", 0.0528, 0.2201, 0.9994], ["Si", 0.2487, 0.0014, 0.0111], ["Si", 0.9808, 0.7721, 0.0038], ["Si", 0.2653, 0.4693, 0.0039], ["Si", 0.4858, 0.2779, 0.9978], ["Si", 0.7854, 0.9859, 0.9984], ["Si", 0.4539, 0.795, 0.9954], ["Si", 0.7596, 0.5155, 0.9909], ["Al", 0.28, 0.2292, 0.8554], ["O", 0.277, 0.3142, 0.7659], ["O", 0.5863, 0.7353, 0.6868], ["Al", 0.4107, 0.8522, 0.5069], ["O", 0.0256, 0.6149, 0.8231], ["O", 0.4229, 0.63, 0.7498], ["O", 0.3112, 0.8803, 0.7784], ["Al", 0.7888, 0.9301, 0.5959], ["Al", 0.9802, 0.7102, 0.7257], ["O", 0.8935, 0.4825, 0.9705], ["N", 0.7185, 0.5217, 0.5535], ["Al", 0.5831, 0.4329, 0.5816], ["O", 0.6262, 0.7526, 0.7766], ["Al", 0.6317, 0.6324, 0.5146], ["O", 0.2369, 0.6041, 0.5526], ["Al", 0.5777, 0.6453, 0.9175], ["O", 0.4934, 0.019, 0.907], ["Al", 0.8062, 0.08, 0.9026], ["Al", 0.0683, 0.1092, 0.689], ["O", 0.7249, 0.7074, 0.4798], ["Al", 0.1525, 0.5491, 0.8542], ["Al", 0.7495, 0.843, 0.7668], ["O", 0.874, 0.1137, 0.811], ["Al", 0.2288, 0.4874, 0.686], ["Al", 0.5731, 0.8344, 0.5812], ["Al", 0.0417, 0.9861, 0.5356], ["O", 0.2147, 0.549, 0.6334], ["Al", 0.0226, 0.7832, 0.8199], ["O", 0.4681, 0.5762, 0.8787], ["O", 0.3242, 0.0675, 0.8428], ["O", 0.375, 0.4268, 0.6978], ["N", 0.9035, 0.1176, 0.7097], ["O", 0.0618, 0.4468, 0.6796], ["Al", 0.9493, 0.4242, 0.7185], ["O", 0.7878, 0.9305, 0.6532], ["O", 0.2167, 0.5541, 0.7384], ["Al", 0.6966, 0.4726, 0.6759], ["O", 0.7588, 0.9525, 0.8696], ["Al", 0.3009, 0.9191, 0.5943], ["O", 0.1793, 0.4827, 0.9595], ["O", 0.6711, 0.5646, 0.9522], ["Al", 0.8914, 0.9524, 0.6945], ["Al", 0.4488, 0.3254, 0.6552], ["O", 0.4865, 0.7444, 0.9477], ["O", 0.7036, 0.0025, 0.7631], ["O", 0.431, 0.485, 0.5644], ["O", 0.4193, 0.8395, 0.8639], ["Al", 0.7412, 0.7626, 0.6625], ["Al", 0.575, 0.6537, 0.7382], ["O", 0.651, 0.2903, 0.5588], ["Al", 0.5816, 0.0652, 0.7287], ["O", 0.6642, 0.7544, 0.8854], ["Al", 0.6484, 0.1574, 0.591], ["O", 0.9256, 0.5668, 0.7457], ["Al", 0.8134, 0.8018, 0.8677], ["O", 0.1856, 0.8111, 0.6101], ["O", 0.63, 0.1304, 0.4523], ["O", 0.375, 0.3779, 0.9872], ["Al", 0.3658, 0.4686, 0.7542], ["O", 0.0639, 0.8297, 0.5354], ["O", 0.7576, 0.4921, 0.8125], ["Al", 0.8783, 0.583, 0.8008], ["Al", 0.1576, 0.8178, 0.665], ["N", 0.1868, 0.9409, 0.9118], ["Al", 0.5795, 0.9045, 0.8748], ["O", 0.9238, 0.2875, 0.5514], ["Al", 0.0698, 0.3242, 0.5207], ["O", 0.0664, 0.9443, 0.8147], ["Al", 0.0118, 0.0827, 0.8392], ["Al", 0.1173, 0.0898, 0.9277], ["Al", 0.4233, 0.4294, 0.8522], ["O", 0.7928, 0.5969, 0.6534], ["O", 0.1216, 0.198, 0.827], ["O", 0.4868, 0.4292, 0.7969], ["O", 0.1308, 0.6192, 0.4538], ["O", 0.9697, 0.0883, 0.8943], ["O", 0.0473, 0.4807, 0.895], ["O", 0.0159, 0.0419, 0.4846], ["O", 0.9829, 0.6236, 0.5923], ["O", 0.1773, 0.2576, 0.4849], ["O", 0.391, 0.1966, 0.6884], ["Al", 0.4496, 0.8237, 0.6755], ["O", 0.0584, 0.9422, 0.682], ["Al", 0.6503, 0.411, 0.7819], ["O", 0.7721, 0.3174, 0.4791], ["N", 0.5094, 0.7391, 0.5386], ["O", 0.3483, 0.9028, 0.9874], ["O", 0.4502, 0.2713, 0.8672], ["O", 0.0403, 0.2777, 0.9506], ["O", 0.2725, 0.6448, 0.8161], ["Al", 0.199, 0.21, 0.6015], ["O", 0.0413, 0.706, 0.958], ["O", 0.1046, 0.1196, 0.5642], ["O", 0.5671, 0.9957, 0.827], ["Al", 0.3524, 0.6917, 0.8628], ["N", 0.8445, 0.8065, 0.7197], ["O", 0.6458, 0.505, 0.7314], ["O", 0.7983, 0.1766, 0.6194], ["O", 0.9103, 0.0085, 0.5728], ["O", 0.2961, 0.7951, 0.6946], ["O", 0.4945, 0.9741, 0.6906], ["O", 0.983, 0.3124, 0.7591], ["O", 0.5081, 0.5492, 0.486], ["Al", 0.4284, 0.0794, 0.6515], ["O", 0.753, 0.0517, 0.9532], ["Al", 0.5436, 0.1775, 0.9013], ["O", 0.8191, 0.3645, 0.6917], ["O", 0.3228, 0.9351, 0.5418], ["Al", 0.3301, 0.1782, 0.7382], ["Al", 0.9519, 0.1643, 0.5903], ["Al", 0.8072, 0.6218, 0.592], ["Al", 0.7824, 0.3601, 0.5322], ["Al", 0.8564, 0.1945, 0.7615], ["N", 0.5817, 0.4206, 0.6399], ["O", 0.2859, 0.0578, 0.6243], ["Al", 0.6998, 0.102, 0.8184], ["O", 0.8506, 0.7652, 0.8101], ["O", 0.7068, 0.2508, 0.7824], ["O", 0.8846, 0.8753, 0.9845], ["N", 0.2543, 0.4095, 0.8603], ["O", 0.2077, 0.6786, 0.8905], ["Al", 0.1639, 0.9456, 0.7677], ["O", 0.8721, 0.8766, 0.4507], ["Al", 0.2773, 0.7044, 0.7603], ["O", 0.1593, 0.3543, 0.5678], ["O", 0.9743, 0.7943, 0.8781], ["O", 0.3211, 0.7316, 0.4836], ["O", 0.6924, 0.1705, 0.8744], ["Al", 0.2752, 0.4601, 0.5863], ["O", 0.0977, 0.7821, 0.7608], ["O", 0.0641, 0.1901, 0.6393], ["O", 0.6448, 0.9938, 0.5787], ["O", 0.3671, 0.3825, 0.455], ["Al", 0.1184, 0.713, 0.5654], ["O", 0.4508, 0.0974, 0.7637], ["O", 0.4852, 0.9493, 0.4742], ["Al", 0.7879, 0.2057, 0.6752], ["O", 0.6491, 0.1773, 0.6989], ["Al", 0.0245, 0.5397, 0.9469], ["O", 0.3126, 0.324, 0.6217], ["Al", 0.1108, 0.7949, 0.9126], ["Al", 0.1549, 0.3607, 0.9149], ["Al", 0.3385, 0.9691, 0.8905], ["O", 0.5175, 0.1763, 0.6214], ["Al", 0.1284, 0.2476, 0.7739], ["O", 0.2185, 0.2062, 0.9071], ["Al", 0.3884, 0.6136, 0.527], ["N", 0.1705, 0.1048, 0.7399], ["Al", 0.4164, 0.9869, 0.8049], ["N", 0.1408, 0.0926, 0.9863], ["O", 0.0544, 0.695, 0.6762], ["Al", 0.0519, 0.5678, 0.6395], ["N", 0.7268, 0.7705, 0.5994], ["O", 0.0028, 0.4457, 0.4899], ["O", 0.5414, 0.2345, 0.9527], ["O", 0.445, 0.8609, 0.6194]]}, "structure_after_r2scan": {"lattice_angstrom": [[10.88, 0.0, 0.0], [0.0, 10.88, 0.0], [0.0, 0.0, 31.141]], "sites_fractional": [["Si", 0.973, 0.9777, 0.4381], ["Si", 0.2553, 0.2769, 0.4398], ["Si", 0.0254, 0.5074, 0.4413], ["Si", 0.2334, 0.7118, 0.437], ["Si", 0.5293, 0.0216, 0.433], ["Si", 0.7243, 0.2339, 0.4359], ["Si", 0.469, 0.4759, 0.4366], ["Si", 0.772, 0.7666, 0.4351], ["Si", 0.1239, 0.3757, 0.392], ["Si", 0.37, 0.128, 0.3977], ["Si", 0.127, 0.872, 0.3984], ["Si", 0.3734, 0.6192, 0.3908], ["Si", 0.6187, 0.3748, 0.3937], ["Si", 0.8737, 0.1258, 0.3947], ["Si", 0.6307, 0.875, 0.3911], ["Si", 0.8798, 0.6173, 0.3968], ["Si", 0.9984, 0.2486, 0.3499], ["Si", 0.2494, 0.999, 0.3522], ["Si", 0.0022, 0.7471, 0.3515], ["Si", 0.2476, 0.4974, 0.3475], ["Si", 0.4939, 0.2486, 0.3501], ["Si", 0.7533, 0.002, 0.3483], ["Si", 0.5005, 0.7502, 0.3494], ["Si", 0.7498, 0.5, 0.3511], ["Si", 0.125, 0.125, 0.3057], ["Si", 0.375, 0.375, 0.3057], ["Si", 0.125, 0.625, 0.3057], ["Si", 0.375, 0.875, 0.3057], ["Si", 0.625, 0.125, 0.3057], ["Si", 0.875, 0.375, 0.3057], ["Si", 0.625, 0.625, 0.3057], ["Si", 0.875, 0.875, 0.3057], ["Si", 0.0, 0.0, 0.262], ["Si", 0.25, 0.25, 0.262], ["Si", 0.0, 0.5, 0.262], ["Si", 0.25, 0.75, 0.262], ["Si", 0.5, 0.0, 0.262], ["Si", 0.75, 0.25, 0.262], ["Si", 0.5, 0.5, 0.262], ["Si", 0.75, 0.75, 0.262], ["Si", 0.125, 0.375, 0.2184], ["Si", 0.375, 0.125, 0.2184], ["Si", 0.125, 0.875, 0.2184], ["Si", 0.375, 0.625, 0.2184], ["Si", 0.625, 0.375, 0.2184], ["Si", 0.875, 0.125, 0.2184], ["Si", 0.625, 0.875, 0.2184], ["Si", 0.875, 0.625, 0.2184], ["Si", 0.0, 0.25, 0.1747], ["Si", 0.25, 0.0, 0.1747], ["Si", 0.0, 0.75, 0.1747], ["Si", 0.25, 0.5, 0.1747], ["Si", 0.5, 0.25, 0.1747], ["Si", 0.75, 0.0, 0.1747], ["Si", 0.5, 0.75, 0.1747], ["Si", 0.75, 0.5, 0.1747], ["Si", 0.125, 0.125, 0.131], ["Si", 0.375, 0.375, 0.131], ["Si", 0.125, 0.625, 0.131], ["Si", 0.375, 0.875, 0.131], ["Si", 0.625, 0.125, 0.131], ["Si", 0.875, 0.375, 0.131], ["Si", 0.625, 0.625, 0.131], ["Si", 0.875, 0.875, 0.131], ["Si", 0.9975, 0.0022, 0.0882], ["Si", 0.2541, 0.2473, 0.0898], ["Si", 0.9957, 0.5014, 0.086], ["Si", 0.2511, 0.7432, 0.0882], ["Si", 0.5042, 0.0016, 0.0863], ["Si", 0.7513, 0.2514, 0.0844], ["Si", 0.5032, 0.5038, 0.0832], ["Si", 0.7411, 0.7572, 0.0862], ["Si", 0.1263, 0.3657, 0.0472], ["Si", 0.3828, 0.1327, 0.0447], ["Si", 0.1227, 0.8688, 0.0486], ["Si", 0.3695, 0.6302, 0.0383], ["Si", 0.6346, 0.3813, 0.0374], ["Si", 0.8837, 0.1284, 0.0405], ["Si", 0.6197, 0.8802, 0.0368], ["Si", 0.8633, 0.6309, 0.0434], ["Si", 0.051, 0.214, 0.9995], ["Si", 0.2483, 0.9989, 0.011], ["Si", 0.979, 0.7711, 0.0036], ["Si", 0.2647, 0.4653, 0.0031], ["Si", 0.4838, 0.2762, 0.9974], ["Si", 0.7823, 0.9817, 0.9979], ["Si", 0.4508, 0.7939, 0.9942], ["Si", 0.7574, 0.5142, 0.9907], ["Al", 0.2752, 0.2256, 0.854], ["O", 0.2713, 0.3053, 0.764], ["O", 0.5823, 0.7245, 0.6848], ["Al", 0.4084, 0.8447, 0.5053], ["O", 0.0202, 0.6074, 0.8217], ["O", 0.417, 0.6217, 0.7468], ["O", 0.3058, 0.8713, 0.7767], ["Al", 0.7853, 0.9201, 0.5938], ["Al", 0.9765, 0.7005, 0.7243], ["O", 0.8876, 0.4766, 0.9677], ["N", 0.7147, 0.5118, 0.5516], ["Al", 0.5791, 0.4223, 0.5794], ["O", 0.6225, 0.7398, 0.7742], ["Al", 0.629, 0.6243, 0.5124], ["O", 0.2337, 0.5945, 0.5508], ["Al", 0.5728, 0.6423, 0.9174], ["O", 0.4856, 0.0167, 0.9051], ["Al", 0.8006, 0.0761, 0.9019], ["Al", 0.0636, 0.0995, 0.6876], ["O", 0.7221, 0.7032, 0.4786], ["Al", 0.1461, 0.5428, 0.8538], ["Al", 0.7446, 0.8312, 0.7648], ["O", 0.8712, 0.1031, 0.809], ["Al", 0.2232, 0.4802, 0.6849], ["Al", 0.5698, 0.8243, 0.5796], ["Al", 0.0387, 0.9772, 0.534], ["O", 0.2096, 0.5377, 0.6317], ["Al", 0.0174, 0.7756, 0.8194], ["O", 0.4623, 0.5734, 0.8778], ["O", 0.3194, 0.0642, 0.8407], ["O", 0.3684, 0.4181, 0.6963], ["N", 0.8985, 0.1078, 0.7079], ["O", 0.0564, 0.4393, 0.6785], ["Al", 0.9433, 0.4149, 0.7173], ["O", 0.7866, 0.9191, 0.6508], ["O", 0.2108, 0.547, 0.7371], ["Al", 0.6916, 0.4614, 0.6742], ["O", 0.7555, 0.9511, 0.8661], ["Al", 0.2981, 0.9083, 0.5933], ["O", 0.176, 0.4775, 0.9585], ["O", 0.6673, 0.5635, 0.9519], ["Al", 0.8861, 0.9425, 0.6932], ["Al", 0.4431, 0.3166, 0.6538], ["O", 0.482, 0.7463, 0.9454], ["O", 0.7005, 0.9906, 0.7615], ["O", 0.4267, 0.4748, 0.5624], ["O", 0.4093, 0.8382, 0.8611], ["Al", 0.738, 0.7526, 0.6609], ["Al", 0.5699, 0.6416, 0.7361], ["O", 0.6478, 0.2798, 0.557], ["Al", 0.5781, 0.0547, 0.7281], ["O", 0.6578, 0.7528, 0.8841], ["Al", 0.6439, 0.1475, 0.5893], ["O", 0.9205, 0.5575, 0.7444], ["Al", 0.8066, 0.7991, 0.8661], ["O", 0.1824, 0.8, 0.6087], ["O", 0.6276, 0.1252, 0.4507], ["O", 0.3734, 0.3754, 0.9844], ["Al", 0.3589, 0.4611, 0.7531], ["O", 0.0592, 0.8205, 0.5344], ["O", 0.7522, 0.4831, 0.8103], ["Al", 0.8728, 0.5747, 0.7996], ["Al", 0.1531, 0.8089, 0.6636], ["N", 0.1757, 0.9414, 0.9087], ["Al", 0.5697, 0.8998, 0.8746], ["O", 0.9213, 0.2785, 0.5495], ["Al", 0.0665, 0.3193, 0.5177], ["O", 0.0615, 0.936, 0.8131], ["Al", 0.0081, 0.0744, 0.8388], ["Al", 0.1093, 0.0914, 0.9278], ["Al", 0.4171, 0.4257, 0.8516], ["O", 0.7879, 0.5863, 0.6515], ["O", 0.116, 0.1903, 0.8255], ["O", 0.4805, 0.4228, 0.7955], ["O", 0.1275, 0.6153, 0.4524], ["O", 0.9624, 0.0851, 0.893], ["O", 0.0437, 0.477, 0.8948], ["O", 0.0156, 0.0354, 0.4833], ["O", 0.9788, 0.6132, 0.5907], ["O", 0.1744, 0.252, 0.4825], ["O", 0.3874, 0.1878, 0.6874], ["Al", 0.446, 0.814, 0.6741], ["O", 0.0531, 0.9331, 0.6798], ["Al", 0.6441, 0.4002, 0.7809], ["O", 0.7693, 0.3103, 0.4773], ["N", 0.5062, 0.7296, 0.537], ["O", 0.3459, 0.9023, 0.9851], ["O", 0.4455, 0.2684, 0.8664], ["O", 0.0375, 0.266, 0.949], ["O", 0.271, 0.6365, 0.8144], ["Al", 0.1948, 0.2006, 0.5998], ["O", 0.0376, 0.7032, 0.957], ["O", 0.1023, 0.1079, 0.5635], ["O", 0.5629, 0.9851, 0.8254], ["Al", 0.3461, 0.6878, 0.8615], ["N", 0.8396, 0.7953, 0.7175], ["O", 0.6392, 0.4922, 0.7294], ["O", 0.7944, 0.167, 0.6177], ["O", 0.9056, 0.0, 0.5705], ["O", 0.292, 0.7869, 0.6924], ["O", 0.4927, 0.9639, 0.6891], ["O", 0.9779, 0.302, 0.757], ["O", 0.5057, 0.5419, 0.4841], ["Al", 0.4254, 0.0704, 0.6508], ["O", 0.7465, 0.0424, 0.9517], ["Al", 0.5387, 0.175, 0.9009], ["O", 0.8149, 0.3544, 0.6896], ["O", 0.3191, 0.9244, 0.5408], ["Al", 0.3255, 0.1678, 0.7371], ["Al", 0.9487, 0.155, 0.5883], ["Al", 0.8026, 0.6112, 0.5903], ["Al", 0.7793, 0.3511, 0.5302], ["Al", 0.8494, 0.1834, 0.7599], ["N", 0.5773, 0.4096, 0.6378], ["O", 0.2835, 0.0463, 0.6236], ["Al", 0.6987, 0.0872, 0.8192], ["O", 0.8457, 0.7576, 0.8085], ["O", 0.7016, 0.2406, 0.7809], ["O", 0.8839, 0.8734, 0.9829], ["N", 0.2483, 0.4041, 0.8584], ["O", 0.1992, 0.6782, 0.8876], ["Al", 0.1593, 0.9377, 0.7664], ["O", 0.8685, 0.8739, 0.4497], ["Al", 0.2728, 0.6966, 0.7594], ["O", 0.1558, 0.3447, 0.5654], ["O", 0.9664, 0.7891, 0.8766], ["O", 0.3186, 0.7241, 0.4821], ["O", 0.6864, 0.1649, 0.8733], ["Al", 0.2711, 0.4501, 0.5843], ["O", 0.0926, 0.7739, 0.7591], ["O", 0.0607, 0.1809, 0.6379], ["O", 0.6414, 0.9837, 0.5768], ["O", 0.3638, 0.3784, 0.4531], ["Al", 0.1157, 0.7033, 0.5635], ["O", 0.4455, 0.0851, 0.7622], ["O", 0.4825, 0.9448, 0.4735], ["Al", 0.7832, 0.1954, 0.6735], ["O", 0.6455, 0.1653, 0.6975], ["Al", 0.0213, 0.5362, 0.9471], ["O", 0.3095, 0.3131, 0.6192], ["Al", 0.1032, 0.7935, 0.9118], ["Al", 0.1502, 0.3556, 0.9146], ["Al", 0.3292, 0.9686, 0.8896], ["O", 0.5137, 0.1656, 0.62], ["Al", 0.123, 0.2387, 0.7727], ["O", 0.2149, 0.2023, 0.9055], ["Al", 0.3855, 0.6051, 0.5248], ["N", 0.1651, 0.0958, 0.7385], ["Al", 0.411, 0.9763, 0.8046], ["N", 0.1403, 0.0885, 0.9857], ["O", 0.0499, 0.686, 0.6746], ["Al", 0.0475, 0.5589, 0.6382], ["N", 0.7237, 0.7601, 0.5974], ["O", 0.9988, 0.4413, 0.4878], ["O", 0.5394, 0.2318, 0.952], ["O", 0.4422, 0.849, 0.6179]]}, "definitions": "The barrier for holes is the channel's valence edge less the insulator's, and that for electrons is the insulator's conduction edge less the channel's. By our own rule, the glass's valence edge passes over one filled level for every 20 anions, which in oxides usually puts it 0.2 to 0.7 eV under the highest, and with nitrogen can put it further. Its conduction edge passes over up to as many empty levels that are spread over fewer than ten atoms.", "run_times": ["r²SCAN and HSE06 on the channel's crystal in our DFT code (8 atoms): 26 s on 16 vCPUs (Intel Xeon).", "melt, quench and vibrations of the glass with PET-MAD, 6 runs (124 atoms): 1,336 to 3,092 s each on 4 vCPUs (AMD EPYC, Intel Xeon).", "r²SCAN relaxation of the glass in our DFT code, 6 runs (124 atoms): 96 to 401 s each on 16 vCPUs (AMD EPYC, Intel Xeon).", "levels of the glass in our DFT code, once with HSE06 and twice with dielectric-dependent PBE0, 6 runs (124 atoms): 102 to 258 s each on 16 vCPUs (AMD EPYC, Intel Xeon).", "melt and quench of the insulator on the channel with PET-MAD, 10 runs (244 atoms): 750 to 1,650 s each on 16 vCPUs (AMD EPYC, Intel Xeon).", "r²SCAN relaxation of the stack in our DFT code, 10 runs (244 atoms): 73 to 228 s each on 16 vCPUs (AMD EPYC, Intel Xeon)."]}